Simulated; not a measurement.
{"formula": "RbCu3S2", "space_group": "C2/m", "property": "phonon spectrum", "method": {"name": "harmonic phonons by finite displacements in r²SCAN", "program": "The DFT code for the forces and phonopy 4.13 for the interpolation, with our own scripts for the force constants and sums", "known_error": "In our tests of r²SCAN on insulators without moments, the highest optical frequency at Γ, without any longitudinal shift, was typically 1.3% from the measured one (91 crystals) and the entropy at 298 K 1.2% (62), with nine in ten within about 6 and 4%, but one soft polar mode was 30% too low."}, "notes": ["The force constants are from frozen waves at 6 distinct wavevectors, on a superlattice that is at least 7 Å across.", "The LO–TO splitting is from Born charges and ε∞ found by perturbation theory with r²SCAN.", "On a superlattice under 10 Å across the displacements may be off by 5% or more, since it has few of the long waves on which they rest.", "The sums over the modes are given whether or not the crystal survives to each temperature, and leave out anharmonicity and thermal expansion.", "An instability between the calculated wavevectors could be missed, as could a weak one to a uniform strain.", "The Debye temperature is that of a Debye spectrum with the same mean frequency, and can lie far from the usual one, which rests on the sound waves.", "The dispersion's lines are in the reciprocal axes of the conventional cell, and run from Γ up to the wave that doubles the primitive cell. A point with * is interpolated, which is least sure for the lowest branches, and can make a real mode imaginary. At ζ = 0 the longitudinal modes have their shift for that direction. On a superlattice under 10 Å across, a low mode with * can be off by half or more, as one was in our test of HfVGe.", "Wavevectors q are in the reciprocal axes of the conventional cell.", "The remaining notes are on the crystal's structure and ground state.", "A real form can lie above another if it is made at high pressure or temperature. DFT can also misrank two forms, as r²SCAN puts rutile above anatase, and hcp Co above bcc.", "r²SCAN puts Cu's and Ag's filled d levels too high, so such a compound's gap is typically 0.6 to 1.1 eV too narrow, and can close."], "values": {"has_imaginary_modes": false, "highest_frequency_cm-1": 325, "optical_frequencies_at_gamma_cm-1": [43, 48, 55, 59, 66, 70, 72, 72, 76, 83, 85, 88, 93, 96, 103, 106, 113, 118, 119, 132, 140, 173, 198, 228, 235, 243, 247, 264, 269, 287, 288, 314, 322], "frequencies_at_zone_boundary_cm-1": {"q = (1, 0, 1/2)": [25, 36, 43, 44, 48, 62, 65, 67, 73, 73, 79, 80, 84, 92, 94, 94, 99, 101, 110, 110, 118, 119, 125, 142, 176, 191, 219, 233, 242, 251, 264, 274, 286, 295, 315, 325], "q = (0, 0, 1/2)": [35, 36, 43, 46, 49, 53, 59, 60, 63, 67, 82, 83, 85, 85, 86, 91, 93, 97, 103, 114, 121, 122, 135, 140, 172, 198, 236, 241, 247, 251, 268, 269, 288, 289, 313, 322], "q = (1, 0, 0)": [37, 43, 47, 50, 53, 54, 65, 67, 70, 74, 79, 82, 84, 87, 93, 95, 96, 105, 108, 110, 116, 118, 127, 142, 177, 191, 225, 232, 241, 251, 268, 272, 290, 295, 314, 323], "q = (1/2, 1/2, 0)": [40, 40, 61, 62, 65, 70, 74, 75, 76, 82, 84, 87, 91, 91, 96, 102, 104, 109, 113, 118, 122, 123, 130, 133, 235, 243, 248, 255, 274, 276, 280, 280, 292, 294, 313, 314], "q = (1/2, 1/2, 1/2)": [41, 42, 59, 61, 66, 67, 73, 74, 79, 81, 84, 89, 92, 93, 96, 98, 102, 110, 114, 118, 123, 124, 129, 133, 236, 242, 250, 254, 272, 276, 279, 281, 292, 294, 313, 314]}, "dispersion_cm-1": {"(ζ, 0, 0)": {"ζ = 0": [0, 0, 0, 43, 48, 55, 59, 66, 70, 72, 73, 76, 85, 85, 88, 93, 96, 103, 107, 113, 119, 119, 132, 140, 173, 198, 231, 235, 243, 247, 269, 271, 288, 294, 315, 322], "ζ = 1/2*": [24, 28, 43, 49, 50, 56, 58, 63, 69, 72, 77, 81, 83, 88, 90, 94, 98, 99, 109, 112, 117, 119, 129, 141, 174, 195, 228, 233, 242, 250, 269, 272, 287, 297, 313, 323], "ζ = 1": [37, 43, 47, 50, 53, 54, 65, 67, 70, 74, 79, 82, 84, 87, 93, 95, 96, 105, 108, 110, 116, 118, 127, 142, 177, 191, 225, 232, 241, 251, 268, 272, 290, 295, 314, 323]}, "(0, ζ, 0)": {"ζ = 0": [0, 0, 0, 48, 52, 55, 59, 66, 70, 72, 73, 76, 83, 85, 88, 93, 96, 103, 106, 113, 118, 119, 132, 140, 198, 213, 228, 235, 243, 250, 264, 269, 287, 288, 314, 322], "ζ = 1/2*": [38, 46, 59, 60, 65, 71, 73, 76, 78, 79, 85, 88, 91, 92, 92, 103, 106, 108, 113, 119, 121, 124, 129, 133, 234, 243, 249, 255, 273, 276, 280, 280, 292, 294, 313, 314], "ζ = 1": [37, 43, 47, 50, 53, 54, 65, 67, 70, 74, 79, 82, 84, 87, 93, 95, 96, 105, 108, 110, 116, 118, 127, 142, 177, 191, 225, 232, 241, 251, 268, 272, 290, 295, 314, 323]}, "(0, 0, ζ)": {"ζ = 0": [0, 0, 0, 43, 48, 55, 61, 66, 70, 72, 72, 76, 84, 85, 88, 93, 96, 103, 113, 114, 119, 127, 133, 140, 173, 198, 235, 243, 247, 253, 266, 269, 287, 288, 314, 322], "ζ = 1/4*": [21, 21, 38, 43, 50, 56, 57, 60, 62, 70, 78, 81, 83, 85, 88, 93, 95, 101, 108, 113, 120, 125, 134, 140, 172, 198, 235, 242, 247, 252, 267, 269, 287, 289, 313, 322], "ζ = 1/2": [35, 36, 43, 46, 49, 53, 59, 60, 63, 67, 82, 83, 85, 85, 86, 91, 93, 97, 103, 114, 121, 122, 135, 140, 172, 198, 236, 241, 247, 251, 268, 269, 288, 289, 313, 322]}}, "density_of_states": {"bin_width_cm-1": 20, "percent_of_modes": [0, 3, 9, 16, 17, 14, 8, 0, 0, 1, 1, 4, 7, 8, 6, 4, 1]}, "mean_frequency_cm-1": 146, "mean_frequency_by_element_cm-1": {"Rb": 81, "Cu": 110, "S": 233}, "debye_temperature_of_the_mean_frequency_K": 281, "widest_gap_cm-1": 30, "branch_groups": [{"branches": 24, "range_cm-1": [0, 142], "kinetic_energy_percent": {"Cu": 66, "Rb": 25}}, {"branches": 10, "range_cm-1": [172, 299], "kinetic_energy_percent": {"S": 81, "Cu": 19}}, {"branches": 2, "range_cm-1": [309, 325], "kinetic_energy_percent": {"S": 82, "Cu": 18}}], "zero_point_energy_meV_per_atom": 27.2, "vibrational_free_energy_meV_per_atom": {"50 K": 26, "100 K": 20, "200 K": -4, "298 K": -40, "600 K": -191, "1000 K": -452}, "vibrational_entropy_J_per_K_mol_atoms": {"50 K": 6.4, "100 K": 16.1, "200 K": 30.0, "298 K": 39.1, "600 K": 56.1, "1000 K": 68.7}, "isochoric_heat_capacity_J_per_K_mol_atoms": {"50 K": 10.5, "100 K": 17.3, "200 K": 22.2, "298 K": 23.6, "600 K": 24.6, "1000 K": 24.8}, "isochoric_specific_heat_at_298_K_J_per_g_K": 0.416, "mean_on_site_force_constant_N_per_m": {"Rb": 35, "Cu": 61, "S": 114}, "rms_displacement_along_one_axis_at_298_K_Å": {"Rb": 0.13, "Cu": 0.144, "S": 0.114}, "rms_displacement_along_one_axis_at_0_K_Å": {"Rb": 0.051, "Cu": 0.056, "S": 0.054}, "rms_displacement_by_axis_at_298_K_Å": {"Rb": {"a": 0.132, "b": 0.132, "c": 0.131}, "Cu": {"a": 0.142, "b": 0.148, "c": 0.137}, "S": {"a": 0.102, "b": 0.118, "c": 0.121}}}, "structure": {"cell": {"a": 14.586, "b": 3.889, "c": 8.481, "beta": 111.84}, "sites": [["Rb", "4i", 0.1352, 0, 0.0428], ["Cu", "4i", 0.0645, 0, 0.4123], ["Cu", "4i", 0.3098, 0, 0.576], ["Cu", "4i", 0.4077, 0, 0.367], ["S", "4i", 0.1903, 0, 0.6791], ["S", "4i", 0.4749, 0, 0.75]], "relaxed_in": "r²SCAN", "starting_structure": "a calculated one from the Materials Project"}, "ground_state": {"method": "r²SCAN", "program": "dft", "energy_above_hull_meV_per_atom": 39, "magnetic_order": "none"}, "notes_on_the_results": {"notes": ["The optical frequencies at Γ are without the shift of the longitudinal modes, which takes none above the highest.", "The zone's boundary is listed only where a wave doubles the cell. The softest mode there has 63% of its kinetic energy on Cu, 20% on Rb and 17% on S, and moves the atoms mostly along b. Cu moves furthest.", "The remaining notes are on the crystal's structure and ground state.", "The crystal lies 39 meV per atom above another structure of this formula, one built by analogy with a form of CsCu₃S₂, in space group P-3m1."]}, "run_times": {"this_property": ["r²SCAN single point, 97 runs: from 15 s (12 atoms, 288 k-points) to 2.7 min (24 atoms, 144 k-points) on 16 vCPUs (Intel Xeon), summing to 1.8 h.", "r²SCAN DFPT permittivity and Born charges with their ground state (12 atoms, 108 k-points, 525-point k-mesh for the density and further k-points of its own for the field's response): 6.8 min on 16 vCPUs (Intel Xeon).", "phonopy, phonon spectrum and thermal properties from given force constants (12 atoms): 5 s on 4 vCPUs (AMD EPYC).", "phonopy, phonon density of states from given force constants (12 atoms): 3 s on 4 vCPUs (AMD EPYC).", "phonopy, phonon dispersion from given force constants (12 atoms): 1 s on 4 vCPUs (AMD EPYC).", "Together these used 30 vCPU-hours."]}}